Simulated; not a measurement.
{"property": "binding energies and charge levels of a defect pair", "host": "β-Si₃N₄", "formula": "Si3N4", "space_group": "P6_3/m", "defect": "O on a site of N next to an interstitial O", "symbol": "O_N–O_i", "method": "The defects' values and the gaps are calculated by DFT, and not measured. The main ones are the hybrid HSE06's, with PBE0's and r²SCAN's beside them where those were obtained. The program is the DFT code, a plane-wave PAW code, at 420 eV, with one mean-value k-point in each supercell. In every functional the cell is held at r²SCAN's lattice, and the host's sites and the distances between them are r²SCAN's. At each charge r²SCAN relaxed many starts in the small cell (sites, bonds made or broken, spins and random moves), and the best of those in the main cell. HSE06 then relaxed the best few at the charges that might be stable, with further starts where a carrier might settle on one atom. PBE0, whose gap is wider, relaxed HSE06's lowest states again. Charged cells have Kumagai and Oba's correction (Phys. Rev. B 89, 195205), by our own code, with the static permittivity. Band edges are the perfect crystal's in the same functional, a hybrid's from a coarse mesh plus r²SCAN's change to a fine one, and they aren't shifted to the measured gap. As a check of the size, r²SCAN's lowest structures were relaxed again in the large cell. There is no spin–orbit coupling, dispersion term or vibrational energy. Each run's spin is collinear and fixed. Open shells with no net spin were tried only on dangling bonds in a covalent crystal, or where some moments had turned over by themselves. Holes on separate anions were mostly tried only with parallel spins, so their net spin is undecided.", "known_error": "Against 60 measured levels of pairs, most of them in Si and none a deep one in an oxide, this method's HSE06 missed by 0.09 eV on average and by at most 0.42, so close levels or spins may be in the wrong order, and 14 of the 60 came out metastable or at or beyond a band's edge. Against 18 measured binding energies HSE06 missed by 0.21 eV on average and by at most 0.74, nearly always binding too strongly. Other functionals' values weren't checked against measurements. Levels in wide-gap oxides and nitrides are probably less sure, since they move with the share of exact exchange. The large cell moved about 95% of r²SCAN's levels and bindings by 0.09 eV or less, though it tends to move a layered host's further. Searching 61 defects again, with three times the random moves, found a lower state in HSE06 for 5 of them, by 0.2 to 0.5 eV, and at 7 of 183 stable charges.", "definitions": "The two parts are nearest neighbours of their kinds of site, and an interstitial lies beside its partner or on an atom beside it. A binding energy is the separate parts' energy less the pair's, so it's positive where they attract. At a fixed charge the parts share it in the cheapest way that their counted states allow, which may leave a hole (h⁺) or an electron (e⁻) to the crystal. At a given Fermi level each has its own stable charge, and electrons come and go at that level. A neutral defect is the lowest of its neutral state and its charged ones with their carriers given to the crystal, at the band's edge or self-trapped. Each charge has the lowest sites, shape and spin that were found for it, so a level may join states on unlike sites. Levels are thermodynamic. Stable charges, structures and unlabelled values are HSE06's. A level at or just beyond an edge is of a localised state, and may lie inside the real gap, above all where HSE06's is too narrow. Another functional's values are for the same charges, from its own valence band, and may lie outside its own gap. They're left out where no such state was obtained in it, or its lowest isn't counted. A state isn't counted if a carrier has over 30% of its weight spread on the far half of the atoms, so shallow, hydrogen-like levels are missing, and such a donor or acceptor shows as charged across the gap. Nor is one in which the host breaks down at an extreme charge, by joining its anions with more holes than the parts bring or by further atoms leaving their sites, though most that have a milder charge's shape do count, as do most pairs with v_O at +2. Such states weren't searched in full. A state's energy is its cell's less the perfect cell's, with its electrons exchanged at the valence band's top and no reservoir for its atoms. Its nearest atoms are in Å from its middle. An atom's moment is the spin in its share of the cell, which can be a neighbour's dangling bond's. A small v is a vacancy.", "notes_with_values_in_HSE06_unless_they_name_another_method": ["Some of these results are doubtful; see the notes after them."], "band_gap_eV": {"HSE06": 5.78, "PBE0": 6.54, "r2SCAN": 4.99}, "binding_energies": {"at_fixed_charge": [{"reaction": "O_N(+1) + O_i(-1) → O_N–O_i(0)", "binding_eV": {"HSE06": 2.23, "PBE0": 2.23, "r2SCAN": 2.26, "r2SCAN_in_the_large_cell": 2.25}}, {"reaction": "O_N(+1) + O_i(-2) → O_N–O_i(-1)", "binding_eV": {"HSE06": 3.35, "PBE0": 3.35, "r2SCAN": 3.31, "r2SCAN_in_the_large_cell": 3.25}}, {"reaction": "O_N(-1) + O_i(-2) → O_N–O_i(-3)", "binding_eV": {"HSE06": 0.16, "PBE0": 0.15, "r2SCAN": 0.05, "r2SCAN_in_the_large_cell": -0.06}}], "by_fermi_level_in_HSE06": [{"fermi_level": "the valence band's top", "reaction": "O_N(+1) + O_i(+1) + 2 e⁻ → O_N–O_i(0)", "binding_eV": {"HSE06": -0.38}}, {"fermi_level": "mid-gap", "reaction": "O_N(+1) + O_i(-2) → O_N–O_i(-1)", "binding_eV": {"HSE06": 3.35}}, {"fermi_level": "the conduction band's bottom", "reaction": "O_N(-3) + O_i(-2) → O_N–O_i(-3) + 2 e⁻", "binding_eV": {"HSE06": -1.03}}], "between_neutral_defects_in_HSE06": {"binding_eV": {"HSE06": 3.84}, "with_their_carriers_in_the_crystal": []}}, "stable_charges_in_HSE06": [0, -1, -3], "charge_transition_levels": [{"transition": "(0/-1)", "above_valence_band_eV": {"HSE06": 1.29, "PBE0": 1.68, "r2SCAN": 0.78, "r2SCAN_in_the_large_cell": 0.79}, "below_conduction_band_in_HSE06_eV": 4.48}, {"transition": "(-1/-3)", "above_valence_band_eV": {"HSE06": 5.55, "PBE0": 5.94, "r2SCAN": 4.95, "r2SCAN_in_the_large_cell": 4.97}, "below_conduction_band_in_HSE06_eV": 0.23}], "levels_of_metastable_charges_between": [{"transition": "(-2/-3)", "above_valence_band_eV": {"HSE06": 4.67, "r2SCAN": 4.21}, "below_conduction_band_in_HSE06_eV": 1.1}], "parts_alone": {"O_N": {"stable_charges_in_HSE06": [1, -1, -3], "charge_transition_levels": [{"transition": "(+1/-1)", "above_valence_band_eV": {"HSE06": 3.95, "PBE0": 4.34, "r2SCAN": 3.32, "r2SCAN_in_the_large_cell": 3.32}, "below_conduction_band_in_HSE06_eV": 1.83}, {"transition": "(-1/-3)", "above_valence_band_eV": {"HSE06": 5.18, "PBE0": 5.57, "r2SCAN": 4.53, "r2SCAN_in_the_large_cell": 4.54}, "below_conduction_band_in_HSE06_eV": 0.59}], "levels_of_metastable_charges_between": [{"transition": "(+1/0)", "above_valence_band_eV": {"HSE06": 4.14, "PBE0": 4.53, "r2SCAN": 3.44, "r2SCAN_in_the_large_cell": 3.43}, "below_conduction_band_in_HSE06_eV": 1.63}, {"transition": "(0/-1)", "above_valence_band_eV": {"HSE06": 3.75, "PBE0": 4.14, "r2SCAN": 3.21, "r2SCAN_in_the_large_cell": 3.21}, "below_conduction_band_in_HSE06_eV": 2.02}, {"transition": "(-2/-3)", "above_valence_band_eV": {"HSE06": 4.42, "r2SCAN": 3.74}, "below_conduction_band_in_HSE06_eV": 1.36}]}, "O_i": {"stable_charges_in_HSE06": [1, 0, -2], "charge_transition_levels": [{"transition": "(+1/0)", "above_valence_band_eV": {"HSE06": 0.08, "PBE0": 0.46, "r2SCAN": -0.55, "r2SCAN_in_the_large_cell": -0.53}, "below_conduction_band_in_HSE06_eV": 5.7}, {"transition": "(0/-2)", "above_valence_band_eV": {"HSE06": 2.48, "PBE0": 2.86, "r2SCAN": 1.78, "r2SCAN_in_the_large_cell": 1.76}, "below_conduction_band_in_HSE06_eV": 3.3}], "levels_of_metastable_charges_between": [{"transition": "(0/-1)", "above_valence_band_eV": {"HSE06": 2.54, "PBE0": 2.92, "r2SCAN": 1.73, "r2SCAN_in_the_large_cell": 1.73}, "below_conduction_band_in_HSE06_eV": 3.24}, {"transition": "(-1/-2)", "above_valence_band_eV": {"HSE06": 2.41, "PBE0": 2.8, "r2SCAN": 1.82, "r2SCAN_in_the_large_cell": 1.79}, "below_conduction_band_in_HSE06_eV": 3.36}]}}, "states": [{"method": "HSE06", "charge": 0, "stable_for_fermi_levels_eV": [0.0, 1.29], "net_spin_μB": 1, "structure": "One Si lies between the sites, with 1 O at 1.63 Å and 3 N at 1.71 to 1.73 Å. One O lies between the sites, with 1 Si at 1.63 Å. One O lies on a 3-fold site of N, with 2 Si at 1.64 to 1.65 Å. A 4-fold site of Si is empty, 1.01 Å from the Si, 2.64 Å from the O and 1.93 Å from the O. Its largest moments, in μB, are 0.65 on O and 0.28 on N.", "energy_eV": {"HSE06": -747.192}, "of_which_Kumagai_Oba_correction_eV": 0, "nearest_atoms": ["Si -0.53 -0.23 0.00", "O -1.95 -1.03 0.00", "O 2.13 1.01 0.00", "Si 3.35 -0.09 0.00", "Si 2.18 2.65 0.00", "N 0.58 -1.52 0.00", "N -0.54 0.70 1.46", "N -0.54 0.70 -1.46", "N -2.90 0.97 0.00"], "next_state_found": {"method": "HSE06", "higher_by_eV": {"HSE06": 0.03}, "net_spin_μB": 1, "structure": "One Si lies between the sites, with 1 O at 1.63 Å and 3 N at 1.71 to 1.73 Å. One O lies between the sites, with 2 Si at 1.63 to 1.65 Å. One O lies on a 3-fold site of N, with 2 Si at 1.64 Å. A 4-fold site of Si is empty, 1.04 Å from the Si, 2.68 Å from the O and 1.92 Å from the O. Of the host's other atoms, these have drawn apart: Si–N from 1.73 to 2.73 Å. Its largest moments, in μB, are 0.78 on N."}}, {"method": "HSE06", "charge": -1, "stable_for_fermi_levels_eV": [1.29, 5.55], "net_spin_μB": 0, "structure": "One Si lies between the sites, with 1 O at 1.60 Å and 3 N at 1.73 to 1.75 Å. One O lies between the sites, with 2 Si at 1.60 to 1.92 Å. One O lies on a 3-fold site of N, with 2 Si at 1.64 Å. A 4-fold site of Si is empty, 1.24 Å from the Si, 2.84 Å from the O and 1.94 Å from the O.", "energy_eV": {"HSE06": -745.897}, "of_which_Kumagai_Oba_correction_eV": 0.173, "nearest_atoms": ["Si -0.58 0.40 0.00", "O -1.92 1.28 0.00", "O 2.02 -1.43 0.00", "Si 1.67 -3.03 0.00", "Si 3.46 -0.64 0.00", "N -1.00 -1.28 0.00", "N 0.34 0.78 -1.45", "N 0.34 0.78 1.45", "Si -2.09 3.19 0.00", "N -0.34 3.11 0.00"]}, {"method": "HSE06", "charge": -2, "stable_for_fermi_levels_eV": null, "net_spin_μB": 1, "structure": "One O lies between the sites, with 2 Si at 1.62 to 1.87 Å. One O lies on a 3-fold site of N, with 2 Si at 1.61 to 1.66 Å. Those two atoms are 4.06 Å apart. Of the host's other atoms, these have drawn together: Si–N from 3.11 to 1.95 Å. Its largest moments, in μB, are 0.27 on Si, 0.24 on Si and 0.13 on N.", "energy_eV": {"HSE06": -739.48}, "of_which_Kumagai_Oba_correction_eV": 0.73}, {"method": "HSE06", "charge": -3, "stable_for_fermi_levels_eV": [5.55, 5.78], "net_spin_μB": 0, "structure": "One O lies between the sites, with 2 Si at 1.72 to 1.75 Å. One O lies between the sites, with 3 Si at 1.71 to 1.82 Å and 1 N at 2.18 Å. A 3-fold site of N is empty, 1.42 Å from the O and 1.16 Å from the O. Those two atoms are 2.26 Å apart. Of the host's other atoms, these have drawn together: Si–Si from 2.91 to 2.35 Å.", "energy_eV": {"HSE06": -734.806}, "of_which_Kumagai_Oba_correction_eV": 1.675, "nearest_atoms": ["O 1.19 -0.08 -0.15", "O -1.07 -0.21 -0.13", "Si 0.00 1.08 -0.72", "Si 0.13 -1.40 0.16", "Si -0.11 1.46 1.59", "Si -2.66 -1.03 0.22", "N -1.48 -2.30 0.35", "N -3.19 -0.14 -1.24"], "next_state_found": {"method": "HSE06", "higher_by_eV": {"HSE06": 0.13}, "net_spin_μB": 0, "structure": "One O lies between the sites, with 3 Si at 1.75 to 1.90 Å and 1 N at 2.21 Å. One O lies between the sites, with 2 Si at 1.69 to 1.75 Å. A 3-fold site of N is empty, 1.17 Å from the O and 1.36 Å from the O. Those two atoms are 2.37 Å apart. Of the host's other atoms, these have drawn together: Si–Si from 2.91 to 2.29 Å."}}, {"method": "HSE06", "charge": -4, "stable_for_fermi_levels_eV": null, "net_spin_μB": 1, "structure": "One Si lies between the sites, with 1 O at 1.64 Å and 3 N at 1.73 to 1.77 Å. One O lies between the sites, with 2 Si at 1.64 to 1.81 Å. One O lies between the sites, with 3 Si at 1.64 to 2.00 Å. A 4-fold site of Si is empty, 1.10 Å from the Si, 2.73 Å from the O and 4.20 Å from the O. A 3-fold site of N is empty, 2.44 Å from the Si, 1.91 Å from the O and 1.34 Å from the O. The two empty sites are 3.30 Å apart. Of the host's other atoms, these have drawn together: Si–Si from 3.05 to 2.48 Å. Its largest moments, in μB, are 0.25 on Si, 0.16 on Si and 0.10 on Si.", "energy_eV": {"HSE06": -728.174}, "of_which_Kumagai_Oba_correction_eV": 3.012}, {"method": "HSE06", "charge": -5, "stable_for_fermi_levels_eV": null, "net_spin_μB": 0, "structure": "One Si lies between the sites, with 1 O at 1.65 Å, 3 N at 1.74 to 1.82 Å and 2 Si at 2.43 to 2.48 Å. One O lies between the sites, with 2 Si at 1.65 to 1.86 Å. One O lies between the sites, with 3 Si at 1.69 to 1.89 Å and 1 N at 2.18 Å. A 4-fold site of Si is empty, 1.13 Å from the Si, 2.77 Å from the O and 4.26 Å from the O. A 3-fold site of N is empty, 2.38 Å from the Si, 1.94 Å from the O and 1.39 Å from the O. The two empty sites are 3.30 Å apart. Of the host's other atoms, these have drawn together: Si–Si from 3.05 to 2.42 Å.", "energy_eV": {"HSE06": -722.134}, "of_which_Kumagai_Oba_correction_eV": 4.774}], "search": {"charges_tried": [-5, -4, -3, -2, -1, 0, 1, 2, 3], "r2SCAN_relaxations_in_the_small_cell": 639, "r2SCAN_relaxations_in_the_main_cell": 62, "HSE06_relaxations": 22}, "host_crystal": {"lattice": "relaxed in r²SCAN", "primitive_cell_Å": ["0.0000 0.0000 -2.9056", "3.8027 -6.5865 0.0000", "-7.6055 0.0000 0.0000"], "atoms_Å": ["Si -4.0126 -3.9121 -2.1792", "Si 0.2099 -2.6744 -0.7264", "Si 1.3817 -5.4311 -0.7264", "Si -5.1844 -1.1554 -2.1792", "Si -2.2112 -1.5190 -2.1792", "Si -1.5916 -5.0676 -0.7264", "N -3.8027 -2.1955 -2.1792", "N 0.0000 -4.3910 -0.7264", "N -2.4278 -4.6168 -2.1792", "N -1.3750 -1.9697 -0.7264", "N -4.8211 -4.4109 -0.7264", "N 1.0184 -2.1756 -2.1792", "N 1.4094 -6.3806 -2.1792", "N -5.2121 -0.2059 -0.7264"], "static_permittivity_in_r2SCAN_xx_yy_zz": [7.7, 7.7, 7.7], "supercells": {"small": {"atoms": 84, "nearest_image_Å": 9.6}, "main": {"atoms": 168, "nearest_image_Å": 13.2, "matrix": [[0, 2, 1], [0, 1, -1], [-4, -1, 0]], "k_point": [0.105, -0.188, -0.292]}, "large": {"atoms": 336, "nearest_image_Å": 16.3}}}, "notes_on_the_results": {"notes_with_values_in_HSE06_unless_they_name_another_method": ["O_N(0) has more of the host's atoms off their sites than at +1, so its further carriers may be held by the rearranged host as much as by the defect.", "O_N(-1) has more of the host's atoms off their sites than at +1, so its further carriers may be held by the rearranged host as much as by the defect.", "O_N(-3) has more of the host's atoms off their sites than at +1, so its further carriers may be held by the rearranged host as much as by the defect.", "O_N(-3) has more electrons than such parts usually hold, near the conduction band, so some may be the host's own.", "O_i(-2) has more of the host's atoms off their sites than at 0, so its further carriers may be held by the rearranged host as much as by the defect."]}, "run_times": ["search of many r²SCAN relaxations, four at a time, in the small cell, 14 runs (84 to 85 atoms): 665 to 2,803 s each on 16 vCPUs (AMD EPYC).", "r²SCAN relaxation, in the main cell, 63 runs: 40 to 188 s each on 8 vCPUs (AMD EPYC, Intel Xeon).", "HSE06 band edges, in the primitive cell (14 atoms): 13 s on 32 vCPUs (AMD EPYC).", "r²SCAN band edges, in the primitive cell, 2 runs (14 atoms): 4 to 16 s each on 32 vCPUs (AMD EPYC).", "HSE06 relaxation, in the main cell, 23 runs: 5 to 15 s each on one H100.", "r²SCAN relaxation, in the large cell: 35 s on 32 vCPUs (AMD EPYC).", "r²SCAN relaxation, in the large cell, 3 runs: 5 to 7 s each on one H100.", "PBE0 relaxation, in the main cell, 4 runs: 5 to 9 s each on one H100.", "PBE0 band edges, in the primitive cell (14 atoms): 11 s on 32 vCPUs (AMD EPYC)."]}